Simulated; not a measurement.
{"formula": "Sr2PtGe", "space_group": "P2_1/m", "property": "Bader charges", "method": {"name": "r²SCAN, with Bader's analysis of the density", "program": "our DFT code", "known_error": "In our tests on over 100 crystals, our DFT code's and VASP's mean charges of an element differed by 0.01 e in the median, and by about 0.3 e at most, in perchlorates, where our DFT code's match a calculation with all the electrons."}, "notes": ["A Bader charge is not an oxidation state: in a salt it's usually smaller, and in an alloy it also counts how the atoms share the space.", "Our own script averages the atoms' charges, and gives any maximum of the density on a bond between two like atoms of a non-metal or metalloid to those atoms.", "Electrons between the atoms, as in an electride, count as an atom's unless the density has a maximum there.", "The values leave out spin–orbit coupling."], "values": {"mean_charges_e": {"Sr": 1.34, "Pt": -1.63, "Ge": -1.05}, "mean_basin_volumes_Å3": {"Sr": 21.6, "Pt": 37.0, "Ge": 33.8}}, "structure": {"cell": {"a": 5.727, "b": 4.621, "c": 8.797, "beta": 101.54}, "sites": [["Sr", "2e", 0.2117, 0.25, 0.4303], ["Sr", "2e", 0.7238, 0.25, 0.9238], ["Pt", "2e", 0.1795, 0.25, 0.7726], ["Ge", "2e", 0.6768, 0.25, 0.2704]], "relaxed_in": "r²SCAN", "starting_structure": "a calculated one from the Alexandria database"}, "ground_state": {"method": "r²SCAN", "program": "our DFT code", "energy_above_hull_meV_per_atom": 21, "magnetic_order": "none"}, "run_times": {"this_property": ["Our DFT code, r²SCAN single point with Bader charges (8 atoms, 432 k-points): 13 s on 16 vCPUs (AMD EPYC)."]}}